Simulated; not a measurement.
{"material": "A free film of rock salt (Fm-3m) MgO with (210) faces, 16 layers of cations thick, at its crystal's own lattice, bare", "series": ["A free film of MgO, about 1.5 nm thick, at its crystal's own lattice, bare. What changes is the phase and its face.", "A free film of rock salt (Fm-3m) MgO with (210) faces, at its crystal's own lattice, bare. What changes is the thickness."], "method": "Plane-wave PAW DFT in VASP 6.6.1, with static nuclei and a 600 eV cutoff, on a neutral periodic film of Mg16O16 with 14 Å of vacuum and a dipole correction. It was cut from the crystal's r²SCAN+rVV10 structure (indexed on a cell of 4.187, 4.187 and 4.187 Å at 90.0°, 90.0° and 90.0°), with a face of 4.187 × 5.128 Å at 65.9°. Energies are on a 2×4 k-mesh that is shifted off Γ. Levels are on a 4×4 one with Γ, which can miss a band's edge, and so are HSE06's energies, as differences from r²SCAN+rVV10's. One-shot HSE06 is HSE06's energy and levels on r²SCAN+rVV10's orbitals, without self-consistency. There is no vibrational energy, substrate or electrode. The learned potential PET-MAD, with an electrostatic term of ours, relaxed 155 arrangements of a face on 1 cut between the layers of cations, with the inside held, and then 10 whole films. With its steps, r²SCAN+rVV10 relaxed 1 structure. No larger cell was searched, and no other phase unless the film fell into it. Every atom was free, with no symmetry. The other functionals' values are single points on that structure and on its crystal's. By our own marks, a film keeps its phase if at most a twentieth of its middle layers' bonds break, as few are new, and as vectors they lie within 0.35 Å of the crystal's on average. A bond that moves by over 1.2 Å counts as broken.", "known_errors": ["r²SCAN+rVV10's bare surface energies, as means over Wulff shapes, against 17 measured on oxides, nearly all by calorimetry on powders: 28% off on average (our mark is 25%), and 7 are too large in size; the changes between them are 79% off (mark 50%), and 37 of 49 go the right way. This missed our marks. The measurements disagree too: monoclinic ZrO2 has 3.45 J/m² by its heat of solution (Radha et al., 2009), and 1.93 by that of adsorbing water (Drazin and Castro, 2015).", "r²SCAN+rVV10's shifts of the outer atoms, against 18 from diffraction on TiO2, Al2O3, MgO and ZnO: 64% off on average (our mark is 40%), and 12 are too large in size; 16 of 18 have the right sign. This missed our marks.", "The crystals' ionisation energies in HSE06, one-shot or self-consistent, against 9 from photoemission on oxides and GaN: 7% off on average (our mark is 10%), and 3 are too large in size; the changes between them are 71% off (mark 50%), and 24 of 27 go the right way. This missed our marks.", "A search with twice the effort, from another seed, found a lower form, by over 0.02 J/m², in 0 of 40 bare films that keep their phase. The largest gain was 0.00 J/m², or 0% of their mean surface energy.", "The records give the forms so found, but a film with no such start may have missed as much.", "In PBEsol, Quantum ESPRESSO's energies for each area differ from VASP's by 1.1% on average, in 82 of our bare films.", "On average over the 12 of our bare MgO films that had both, one-shot HSE06 differs from self-consistent HSE06 by 0.3% in the energy for each area, +0.18 eV (+3.1%) in the ionisation energy and +0.05 eV (+1.3%) in the gap."], "thickness_at_the_crystal's_density_nm": 1.5, "r²SCAN+rVV10_phase": "Of the 60 bonds that its middle has as cut, it has broken 0, and it has made 0 new. As vectors they lie 0.02 Å from the crystal's. The coordination there is 6.0. So it keeps its phase.", "energies": {"about": "The film's energy over that of its crystal, for the area of its two faces, so it's their mean.", "surface_energy_J_per_m2": {"r²SCAN+rVV10": 2.06, "r²SCAN": 1.866, "PBEsol": 1.748, "LDA": 1.939, "one-shot HSE06": 1.738, "spread_as_percent_of_the_main_value": 16}, "the_compound's_usual_phase": "rock salt (Fm-3m)", "the_film's_energy_over_that_phase's_crystal_meV_per_cation": {"r²SCAN+rVV10": 315.0, "r²SCAN": 285.3, "PBEsol": 267.3, "LDA": 296.4, "one-shot HSE06": 265.8}}, "r²SCAN+rVV10_stress": {"about": "The film's stress beyond its crystal's, as the mean of its two faces. It's positive where a face would shrink, and x is along the cell's first axis.", "surface_stress_N_per_m": {"xx": 4.86, "yy": -1.82, "xy": 0.0}}, "levels_eV": {"the_top's_vacuum_over_the_bottom's": {"r²SCAN+rVV10": 0.0, "r²SCAN": 0.0, "PBEsol": 0.0, "LDA": 0.0}, "about_the_edges": "Against the vacuum beside each face. The film's own edges are its last filled and first empty levels, wherever in the film they lie. The crystal's edges are those of the bulk, placed by the mean potential at the middle layers' cations, so they leave out surface states and confinement.", "the_film's_own_edges": {"r²SCAN+rVV10": {"top": {"ionisation_energy": 5.6, "electron_affinity": 1.74}, "bottom": {"ionisation_energy": 5.6, "electron_affinity": 1.74}, "gap": 3.86}, "one-shot HSE06": {"top": {"ionisation_energy": 6.4, "electron_affinity": 1.64}, "bottom": {"ionisation_energy": 6.4, "electron_affinity": 1.64}, "gap": 4.77}}, "the_crystal's_edges": {"r²SCAN+rVV10": {"top": {"ionisation_energy": 5.61, "electron_affinity": -0.14}, "bottom": {"ionisation_energy": 5.61, "electron_affinity": -0.14}, "gap": 5.75}, "one-shot HSE06": {"top": {"ionisation_energy": 6.39, "electron_affinity": -0.21}, "bottom": {"ionisation_energy": 6.39, "electron_affinity": -0.21}, "gap": 6.6}}}, "r²SCAN+rVV10_structure": {"about": "Coordinations are Hoppe's effective ones, with their weighted bond lengths. An anion's charge is Bader's, with its hydrogens'. A face's anions are those down to 1.2 Å under its outer layer of cations.", "space_group_within_0.05_A": "C2/m", "its_cut_leaves_two_like_faces": true, "the_crystal": {"coordination": 6.0, "bond_A": 2.093, "bader_charge_e": 1.67, "anions": ["1 O on 6 cations at 2.09 Å, -1.67 e"]}, "layers_of_cations_from_the_top": {"coordination": [3.9, 4.9, 5.8, 6.0, 6.0, 6.0, 6.0, 6.0, 6.0, 6.0, 6.0, 6.0, 6.0, 5.8, 4.9, 3.9], "bond_A": [2.033, 2.044, 2.093, 2.089, 2.102, 2.087, 2.095, 2.093, 2.093, 2.095, 2.087, 2.102, 2.089, 2.093, 2.044, 2.033], "bader_charge_e": [1.66, 1.66, 1.67, 1.67, 1.67, 1.67, 1.67, 1.67, 1.67, 1.67, 1.67, 1.67, 1.67, 1.67, 1.66, 1.66]}, "spacings_between_them_A": [0.955, 0.731, 1.083, 0.908, 0.929, 0.942, 0.938, 0.931, 0.938, 0.942, 0.929, 0.909, 1.083, 0.731, 0.955], "their_changes_from_the_crystal's_percent": [2.1, -21.9, 15.7, -3.0, -0.8, 0.6, 0.2, -0.6, 0.2, 0.6, -0.8, -3.0, 15.7, -21.9, 2.1], "each_face's_anions_and_any_foreign_ones_inside": {"top": ["1 O on 4 cations at 2.06 Å, -1.66 e", "1 O on 5 cations at 2.04 Å, -1.66 e"], "bottom": ["1 O on 4 cations at 2.06 Å, -1.66 e", "1 O on 5 cations at 2.04 Å, -1.66 e"]}, "cell_A": [[4.187, 0.0, 0.0], [2.093, 4.681, 0.0], [0.0, 0.0, 28.1]], "fractional_positions": {"O": "0.2828 0.4343 0.7505; 0.5980 0.8040 0.7139; 0.8999 0.2001 0.6864; 0.2004 0.5992 0.6489; 0.4986 0.0028 0.6166; 0.8003 0.3994 0.5835; 0.0997 0.8006 0.5499; 0.3996 0.2007 0.5165; 0.6999 0.6002 0.4835; 0.9998 0.0004 0.4501; 0.2992 0.4015 0.4165; 0.6009 0.7982 0.3834; 0.8991 0.2018 0.3511; 0.1996 0.6008 0.3136; 0.5015 0.9969 0.2861; 0.8166 0.3667 0.2495", "Mg": "0.7786 0.4427 0.7474; 0.1027 0.7946 0.7134; 0.3996 0.2009 0.6874; 0.6984 0.6031 0.6489; 0.9991 0.0017 0.6165; 0.3006 0.3989 0.5835; 0.5994 0.8011 0.5500; 0.8998 0.2003 0.5166; 0.1997 0.6006 0.4834; 0.5001 0.9998 0.4501; 0.7989 0.4021 0.4165; 0.1004 0.7992 0.3835; 0.4011 0.1978 0.3511; 0.6999 0.6001 0.3126; 0.9968 0.0063 0.2866; 0.3208 0.3582 0.2526"}}, "run_times": ["a crystal's r²SCAN+rVV10 relaxation in VASP, with steps from PET-MAD (2 atoms): 89 s on 8 vCPUs (AMD EPYC).", "a search of the faces with the learned potential PET-MAD, 2 runs (32 atoms): 86 to 108 s each on 16 vCPUs (AMD EPYC).", "a film's r²SCAN+rVV10 relaxation in VASP, with steps from PET-MAD (32 atoms): 383 s on 16 vCPUs (AMD EPYC).", "a film's single points in VASP, in r²SCAN+rVV10, r²SCAN, PBEsol and the LDA, with Bader's charges by critic2 (32 atoms): 385 s on 16 vCPUs (AMD EPYC).", "a film's one-shot HSE06 single point in VASP, after one in r²SCAN+rVV10 (32 atoms): 362 s on 16 vCPUs (Intel Xeon).", "a crystal's single points in VASP, in r²SCAN+rVV10, r²SCAN, PBEsol and the LDA, with Bader's charges by critic2, 2 runs (2 atoms): 107 to 153 s each on 8 vCPUs (AMD EPYC).", "a crystal's one-shot HSE06 single point in VASP, after one in r²SCAN+rVV10, 2 runs (2 atoms): 71 to 108 s each on 8 vCPUs (AMD EPYC)."]}